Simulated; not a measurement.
{"formula": "Ta2B", "space_group": "I4/mcm", "property": "shifts of the vibrations at Γ with pressure", "method": {"name": "harmonic modes at Γ, from force constants by perturbation theory in r²SCAN, in cells with 2% less and more volume, with the shape and atoms relaxed", "program": "The DFT code, with our own scripts for the modes and their slopes", "known_error": "In our only test on a metal, Sb, the slope was nearly twice the measured one, while in 14 insulators without moments, half of 62 measured slopes, all under 10 cm⁻¹ per GPa, were met within 0.4."}, "notes": ["A Grüneisen parameter is −d ln ν/d ln V, and a slope is that times the frequency over the bulk modulus, both at zero pressure and 0 K.", "A line whose frequency is imaginary or zero is given no shift.", "In our tests, two codes' Grüneisen parameters differed by up to 0.15 for lines above 170 cm⁻¹, and mostly by up to 0.4 for those from 90 to 150, and none under 90 was compared. For a line near 90 cm⁻¹ that pressure softens fast, they were −5.9 and −4.4.", "A negative frequency is an imaginary one.", "The k-points can move a metal's low modes far: in our tests a denser mesh raised one by half in one metal, and made a large imaginary one real in another.", "The values leave out spin–orbit coupling."], "caution": "Some of these results are doubtful; see the notes after them.", "values": {"highest_mode_slope_cm-1_per_GPa": null, "highest_mode_gruneisen_parameter": null, "least_gruneisen_parameter_of_modes_from_50_cm-1": null, "modes": [{"frequency_cm-1": -149, "symmetry": "A2g", "allowed_in": "neither Raman nor infrared", "gruneisen_parameter": null, "slope_cm-1_per_GPa": null, "kinetic_energy_and_motion": "B 54%, Ta 46%"}, {"frequency_cm-1": 158, "symmetry": "Eu", "allowed_in": "infrared", "gruneisen_parameter": null, "slope_cm-1_per_GPa": null, "kinetic_energy_and_motion": "Ta 99%"}, {"frequency_cm-1": 162, "symmetry": "B1g", "allowed_in": "Raman", "gruneisen_parameter": null, "slope_cm-1_per_GPa": null, "kinetic_energy_and_motion": "Ta 100%"}, {"frequency_cm-1": 168, "symmetry": "B1u", "allowed_in": "neither Raman nor infrared", "gruneisen_parameter": null, "slope_cm-1_per_GPa": null, "kinetic_energy_and_motion": "Ta 100%"}, {"frequency_cm-1": 185, "symmetry": "A1g", "allowed_in": "Raman", "gruneisen_parameter": null, "slope_cm-1_per_GPa": null, "kinetic_energy_and_motion": "Ta 100%"}, {"frequency_cm-1": 193, "symmetry": "Eg", "allowed_in": "Raman", "gruneisen_parameter": null, "slope_cm-1_per_GPa": null, "kinetic_energy_and_motion": "Ta 99%"}, {"frequency_cm-1": 206, "symmetry": "B2g", "allowed_in": "Raman", "gruneisen_parameter": null, "slope_cm-1_per_GPa": null, "kinetic_energy_and_motion": "Ta 100%"}, {"frequency_cm-1": 274, "symmetry": "A2g", "allowed_in": "neither Raman nor infrared", "gruneisen_parameter": null, "slope_cm-1_per_GPa": null, "kinetic_energy_and_motion": "Ta 54%, B 46%; stretches Ta–B"}, {"frequency_cm-1": 401, "symmetry": "A2u", "allowed_in": "infrared", "gruneisen_parameter": null, "slope_cm-1_per_GPa": null, "kinetic_energy_and_motion": "B 97%; stretches Ta–B"}, {"frequency_cm-1": 533, "symmetry": "Eu", "allowed_in": "infrared", "gruneisen_parameter": null, "slope_cm-1_per_GPa": null, "kinetic_energy_and_motion": "B 96%; stretches Ta–B"}, {"frequency_cm-1": 570, "symmetry": "Eg", "allowed_in": "Raman", "gruneisen_parameter": null, "slope_cm-1_per_GPa": null, "kinetic_energy_and_motion": "B 99%; stretches Ta–B"}], "bulk_modulus_GPa": 260, "percent_change_of_axes_for_1_percent_of_volume": {"a": 0.33, "c": 0.35}}, "structure": {"cell": {"a": 5.787, "c": 4.865}, "sites": [["Ta", "8h", 0.1667, 0.6667, 0], ["B", "4a", 0, 0, 0.25]], "relaxed_in": "r²SCAN", "starting_structure": "a measured one from the Crystallography Open Database"}, "ground_state": {"method": "r²SCAN", "program": "dft", "energy_above_hull_meV_per_atom": 33, "magnetic_order": "none"}, "notes_on_the_results": {"notes": ["If it's really a metal, free electrons largely hide the infrared lines.", "An imaginary frequency means that in r²SCAN the crystal would distort along that vibration. Moving the atoms along the vibration at 149i cm⁻¹ would lower the space group to I4/m.", "No shift counts as a value, since the structure is unstable as calculated.", "Its harmonic spectrum, by frozen waves, has a mode of 151i cm⁻¹ at Γ, so the crystal may distort at 0 K, and all of this is for the undistorted structure."]}, "run_times": {"this_property": ["r²SCAN relaxation in a fixed cell, 5 runs (6 atoms, 1,008 k-points): from 5 s (1 step) to 9 s (3 steps) on 16 vCPUs (AMD EPYC), summing to 32 s.", "r²SCAN DFPT Γ-point phonons with their ground state, 3 runs (6 atoms, 1,008 k-points): 97 s to 2.2 min each on 16 vCPUs (AMD EPYC), summing to 5.7 min.", "Together these used 1.7 vCPU-hours."]}}